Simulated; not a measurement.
{"series": "Exchange of hydroxide, oxide or water for C₄H₇NO₄, to give M(IV) with 1 × L-aspartate, at a net charge of 0", "what_changes": "the element M", "about": "These values are gathered from the members' own records, and the series may have further members that aren't given here. A pair of members is compared in the methods that have both. The methods disagree on it if two put it in opposite orders, each by more than any stated margin, and it's otherwise too close to tell if one is within that margin. Signs are counted likewise. A percentage is null where the mean size is within the margin. Agreement between methods doesn't show that they're right.", "quantities": [{"quantity": "log₁₀ K of exchange, with 12 outer waters", "methods_and_checks": ["Single points in def2-TZVPD and SMD water, with any CCSD(T) in a local approximation (DLPNO) and near its basis limit, on B3LYP-D4's structures and vibrations of the lowest forms that a learned potential proposed, at 25 °C. Any CCSD(T) has ωB97M-V's outer waters. All methods share their arrangements, which scatter by about 6 kJ/mol a solute, so small differences between members may be chance. We found too few measured constants of this sort to check it. As a rough guide, this is the check of our binding constants. Against 553 binding constants that were measured, or follow from measured constants, ωB97M-V's values with 12 outer waters were 2.5 powers of ten off on average (50% of their mean size), with a mean error of +1.8.", {"for": ["Ti"], "about": "The local approximation can err more for a metal's oxo ions than for other species. On seven such reactions it was within 0.04 eV of canonical CCSD(T) for four, and off by 1.0, 2.2 and 2.3 powers of ten for the rest, the last being for HMnO₄'s pKa with no outer waters, which it puts at −2.0 against the canonical −4.3 (about 50% off)."}], "members": [{"member": "Ti", "note": "[Ti(OH)₄(H₂O)₂] + C₄H₇NO₄ ⇌ [Ti(C₄H₆NO₄)(OH)₃(H₂O)] + 2 H₂O.", "ωB97M-V": 7.0, "PBE0-D3(BJ)": 7.1, "r²SCAN-D4": 5.8, "CCSD(T)": 7.6}, {"member": "Zr", "note": "[Zr(OH)₄(H₂O)₂] + C₄H₇NO₄ ⇌ [Zr(C₄H₅NO₄)(OH)₂(H₂O)₂] + 2 H₂O.", "ωB97M-V": 7.7, "PBE0-D3(BJ)": 7.1, "r²SCAN-D4": 5.7, "CCSD(T)": 8.5}, {"member": "Hf", "note": "[Hf(OH)₄(H₂O)₂] + C₄H₇NO₄ ⇌ [Hf(C₄H₆NO₄)(OH)₃(H₂O)₂] + H₂O.", "ωB97M-V": 8.2, "PBE0-D3(BJ)": 8.7, "r²SCAN-D4": 8.0}], "agreement": {"margin": 0.5, "all methods": {"on_each_member's_sign": {"agree": 3, "disagree": 0}, "on_each_pair's_order": {"agree": 1, "disagree": 0, "too_close_to_tell": 2}}, "PBE0-D3(BJ) against ωB97M-V": {"on_each_member's_sign": {"agree": 3, "disagree": 0}, "on_each_pair's_order": {"agree": 1, "disagree": 0, "too_close_to_tell": 2}, "mean_difference": 0.0, "mean_absolute_difference_as_percent_of_the_mean_size": 5.2, "mean_absolute_difference_in_changes_between_members_as_percent_of_their_mean_size": 91.7}, "r²SCAN-D4 against ωB97M-V": {"on_each_member's_sign": {"agree": 3, "disagree": 0}, "on_each_pair's_order": {"agree": 1, "disagree": 0, "too_close_to_tell": 2}, "mean_difference": -1.13, "mean_absolute_difference_as_percent_of_the_mean_size": 14.8, "mean_absolute_difference_in_changes_between_members_as_percent_of_their_mean_size": 150.0}, "CCSD(T) against ωB97M-V": {"on_each_member's_sign": {"agree": 2, "disagree": 0}, "on_each_pair's_order": {"agree": 1, "disagree": 0}, "mean_difference": 0.7, "mean_absolute_difference_as_percent_of_the_mean_size": 9.5, "mean_absolute_difference_in_changes_between_members_as_percent_of_their_mean_size": 28.6}}}, {"quantity": "log₁₀ K of exchange, with no outer waters", "methods_and_checks": ["Single points in def2-TZVPD and SMD water, with any CCSD(T) in a local approximation (DLPNO) and near its basis limit, on B3LYP-D4's structures and vibrations of the lowest forms that a learned potential proposed, at 25 °C. Each species' form was chosen by ωB97M-V, allowing for outer waters, and so needn't be its lowest without them, or in another method. We found too few measured constants of this sort to check it. As a rough guide, this is the check of our binding constants. Against 553 binding constants that were measured, or follow from measured constants, ωB97M-V's values with no outer waters were 9.3 powers of ten off on average (185% of their mean size), with a mean error of +9.3.", {"for": ["Ti"], "about": "The local approximation can err more for a metal's oxo ions than for other species. On seven such reactions it was within 0.04 eV of canonical CCSD(T) for four, and off by 1.0, 2.2 and 2.3 powers of ten for the rest, the last being for HMnO₄'s pKa with no outer waters, which it puts at −2.0 against the canonical −4.3 (about 50% off)."}], "members": [{"member": "Ti", "note": "[Ti(OH)₄(H₂O)₂] + C₄H₇NO₄ ⇌ [Ti(C₄H₆NO₄)(OH)₃(H₂O)] + 2 H₂O.", "ωB97M-V": 7.3, "PBE0-D3(BJ)": 6.5, "r²SCAN-D4": 5.0, "LC-ωPBE-D3(BJ)": 7.6, "CCSD(T)": 7.9}, {"member": "Zr", "note": "[Zr(OH)₄(H₂O)₂] + C₄H₇NO₄ ⇌ [Zr(C₄H₅NO₄)(OH)₂(H₂O)₂] + 2 H₂O.", "ωB97M-V": 9.2, "PBE0-D3(BJ)": 7.7, "r²SCAN-D4": 6.8, "LC-ωPBE-D3(BJ)": 9.1, "CCSD(T)": 10.0}, {"member": "Hf", "note": "[Hf(OH)₄(H₂O)₂] + C₄H₇NO₄ ⇌ [Hf(C₄H₆NO₄)(OH)₃(H₂O)₂] + H₂O.", "ωB97M-V": 8.6, "PBE0-D3(BJ)": 7.9, "r²SCAN-D4": 7.9, "LC-ωPBE-D3(BJ)": 8.0}], "agreement": {"margin": 0.5, "all methods": {"on_each_member's_sign": {"agree": 3, "disagree": 0}, "on_each_pair's_order": {"agree": 1, "disagree": 1, "too_close_to_tell": 1}}, "PBE0-D3(BJ) against ωB97M-V": {"on_each_member's_sign": {"agree": 3, "disagree": 0}, "on_each_pair's_order": {"agree": 2, "disagree": 0, "too_close_to_tell": 1}, "mean_difference": -1.0, "mean_absolute_difference_as_percent_of_the_mean_size": 12.0, "mean_absolute_difference_in_changes_between_members_as_percent_of_their_mean_size": 42.1}, "r²SCAN-D4 against ωB97M-V": {"on_each_member's_sign": {"agree": 3, "disagree": 0}, "on_each_pair's_order": {"agree": 2, "disagree": 1}, "mean_difference": -1.8, "mean_absolute_difference_as_percent_of_the_mean_size": 21.5, "mean_absolute_difference_in_changes_between_members_as_percent_of_their_mean_size": 89.5}, "LC-ωPBE-D3(BJ) against ωB97M-V": {"on_each_member's_sign": {"agree": 3, "disagree": 0}, "on_each_pair's_order": {"agree": 2, "disagree": 0, "too_close_to_tell": 1}, "mean_difference": -0.133, "mean_absolute_difference_as_percent_of_the_mean_size": 4.0, "mean_absolute_difference_in_changes_between_members_as_percent_of_their_mean_size": 47.4}, "CCSD(T) against ωB97M-V": {"on_each_member's_sign": {"agree": 2, "disagree": 0}, "on_each_pair's_order": {"agree": 1, "disagree": 0}, "mean_difference": 0.7, "mean_absolute_difference_as_percent_of_the_mean_size": 8.5, "mean_absolute_difference_in_changes_between_members_as_percent_of_their_mean_size": 10.5}}}, {"quantity": "the product's shortest bond from the centre to that ligand, in Å", "methods_and_checks": ["B3LYP-D4 in C-PCM water, with no outer waters. Each species' form was chosen by ωB97M-V, allowing for outer waters, and so needn't be its lowest without them, or in another method."], "members": [{"member": "Ti", "note": "In [Ti(C₄H₆NO₄)(OH)₃(H₂O)].", "B3LYP-D4": 2.019}, {"member": "Zr", "note": "In [Zr(C₄H₅NO₄)(OH)₂(H₂O)₂].", "B3LYP-D4": 2.138}, {"member": "Hf", "note": "In [Hf(C₄H₆NO₄)(OH)₃(H₂O)₂].", "B3LYP-D4": 2.172}]}]}